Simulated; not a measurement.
{"formula": "KLiCuF6", "space_group": "C2/m", "property": "orbital make-up of the electronic states", "method": {"name": "r²SCAN, with Löwdin's projections of the states", "program": "our DFT code", "known_error": "In our tests on 61 crystals, our DFT code and VASP agreed within 0.05 eV on a centre and 1 point on a share nine times in ten, but another choice of orbitals often changes a share by 10 to 60% of itself, and typically moves a centre by 0.1 eV, or by 0.3 for an early metal's d and 0.7 for a metal's p."}, "notes": ["Our DFT code projects the states on free atoms' orbitals, made orthogonal by Löwdin's method, and our own script averages over energy, so counts and shares are approximate.", "A shell's centre is the mean energy of the middle 80% of its filled states, over all its element's atoms, and its marks are the means around their 10% and 90% points. Its count includes its share of the bonds, so a formally empty shell has one too.", "What a shell has below the lowest energy that is counted, as in the 2s bands of N, O and F, is left out, so its count can be short.", "Energies are from the valence-band top, and states are counted down to −12 eV, or −17 for K 3p. A shell may have gaps between its marks, so its centre is a mean and needn't be a level. Weight in a distant band can pull a mark far out, and the centre too.", "The shares of the highest filled and the lowest empty state are means over any states that are degenerate with them. Those within 0.3 eV can differ, since a flatter band nearby can outweigh that state.", "The rest of the states lies in shells that aren't named, such as most elements' outer s, or in no orbital, as between the atoms. Most metals' empty p shells aren't projected on, so their neighbours' counts and shares take in part of that weight.", "The remaining notes are on the crystal's structure and ground state.", "r²SCAN can choose the wrong magnetic order, or give one to a crystal that really has none."], "caution": "The crystal's structure or ground state is in some doubt; see the notes after the results.", "structure": {"cell": {"a": 11.692, "b": 7.242, "c": 6.646, "beta": 124.21}, "sites": [["K", "4i", 0.3519, 0, 0.6216], ["Li", "2a", 0, 0, 0], ["Li", "2c", 0, 0, 0.5], ["Cu", "4e", 0.25, 0.25, 0], ["F", "4i", 0.0807, 0, 0.3235], ["F", "4i", 0.2302, 0, 0.0736], ["F", "8j", 0.0926, 0.3018, 0.9687], ["F", "8j", 0.1583, 0.2001, 0.6816]], "relaxed_in": "r²SCAN", "starting_structure": "a calculated one from the Alexandria database"}, "values": {"filled_shells": {"K 3p": {"electrons_per_atom": 6.0, "centre_eV": -9.68, "lower_mark_eV": -9.7, "upper_mark_eV": -9.6}, "Cu 3d": {"electrons_per_atom": 8.6, "centre_eV": -4.23, "lower_mark_eV": -5.8, "upper_mark_eV": -1.3}, "F 2p": {"electrons_per_atom": 5.6, "centre_eV": -2.09, "lower_mark_eV": -4.9, "upper_mark_eV": -0.4}}, "shares_within_0.3_eV_of_the_valence_band_top_percent": {"F 2p": 96, "Cu 3d": 3, "the rest": 1}, "shares_within_0.3_eV_of_the_conduction_band_bottom_percent": {"F 2p": 64, "Cu 3d": 34, "the rest": 2}, "shares_of_the_highest_filled_state_percent": {"F 2p": 99, "the rest": 1}, "shares_of_the_lowest_empty_state_percent": {"F 2p": 69, "Cu 3d": 29, "the rest": 2}}, "ground_state": {"method": "r²SCAN", "program": "our DFT code", "energy_above_hull_meV_per_atom": 59, "magnetic_order": "antiferromagnetic"}, "notes_on_the_results": {"notes": ["The highest energy at which K 3p holds most of the states is −9.57 eV, and the next band begins 3.10 eV above that.", "The remaining notes are on the crystal's structure and ground state.", "The crystal's relaxation began in space group Imma with 18 atoms in the primitive cell, and didn't keep that symmetry.", "Without a U, the gap in r²SCAN of a compound with moments on an open d shell can be several times too narrow."]}, "run_times": {"this_property": ["Our DFT code, r²SCAN single point with density of states (36 atoms, 60 k-points, 432-point k-mesh for the density of states, spin-polarised): 2.5 min on 16 vCPUs (Intel Xeon)."]}}